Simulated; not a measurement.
{"formula": "MnCr2O4", "space_group": "Fd-3m", "property": "effective masses", "method": {"name": "r²SCAN+U without spin–orbit coupling or phonons, as the bare bands' conductivity masses, averaged over each edge's carriers at 300 K", "program": "The DFT code and BoltzTraP2 26.3.1", "known_error": "We have no test on magnets, whose masses depend strongly on the functional and the U."}, "notes": ["The distance to the next band is the least at one k-point, among the states within 0.1 eV of the edge.", "A density-of-states mass is that of one band with both spins which would hold as many carriers.", "The moments are held in their order, which a real crystal may have lost at 300 K. Another order, even of nearly the same energy, can halve or double a heavy mass.", "These masses can depend strongly on the U, and with the same U two codes differed by a quarter in one of our tests. Real carriers in such a crystal may hop as small polarons, which are left out.", "The remaining notes are on the crystal's structure and ground state.", "In our tests on oxides, the gap in r²SCAN with a U missed measured ones by 0.5 eV on average, and was about as often too wide as too narrow.", "r²SCAN+U can choose the wrong magnetic order, or give one to a crystal that really has none."], "caution": "Some of these results are doubtful; see the notes after them.", "structure": {"origin_choice": 2, "cell": {"a": 8.45}, "sites": [["Mn", "8a", 0.125, 0.125, 0.125], ["Cr", "16d", 0.5, 0.5, 0.5], ["O", "32e", 0.2641, 0.2641, 0.2641]], "relaxed_in": "r²SCAN+U (U = 1.7 eV on Mn and 1 eV on Cr)", "starting_structure": "a measured one from the Crystallography Open Database"}, "values": {"electron_mass_mₑ": 1.0, "electron_density_of_states_mass_mₑ": 2.1, "effective_density_of_conduction_states_at_300_K_per_cm3": 7.4e+19, "conduction_bottom_at": "X", "distance_to_the_next_conduction_band_of_its_spin_eV": 0.0, "distance_to_the_conduction_bottom_of_the_other_spin_eV": 0.12, "hole_mass_mₑ": 1.7, "hole_density_of_states_mass_mₑ": 2.8, "effective_density_of_valence_states_at_300_K_per_cm3": 1.2e+20, "valence_top_at": "Γ", "distance_to_the_next_valence_band_of_its_spin_eV": 0.0, "distance_to_the_valence_top_of_the_other_spin_eV": 0.09}, "ground_state": {"method": "r²SCAN+U", "program": "dft", "energy_above_hull_meV_per_atom": 0, "magnetic_order": "ferrimagnetic"}, "notes_on_the_results": {"notes": ["Two bands of one spin meet at the conduction bottom.", "Three bands of one spin meet at the valence top.", "The remaining notes are on the crystal's structure and ground state.", "The lowest calculated mixture of competing phases rests on the fitted energy of Cr, with which that metal's compounds are usually off by 0.1 eV for each of its atoms, and seldom by over 0.3. Alloys and other metal-rich compounds of Cr are left out in r²SCAN+U, and one of them might lower the mixture."]}, "run_times": {"this_property": ["r²SCAN+U single point with band energies, 2 runs (14 atoms, 7×7×7 k-mesh, spin-polarised): 38 s (bands at 1 k-point) and 42 s (bands at 20 k-points) on 4 vCPUs (AMD EPYC).", "r²SCAN+U single point with band energies, 5 runs (14 atoms, 7×7×7 k-mesh, spin-polarised): from 11 s (bands at 108 k-points) to 47 s (bands at 320 k-points) on 16 vCPUs, summing to 1.8 min.", "BoltzTraP2, band interpolation and Boltzmann transport (14 atoms, 13 bands, 338 irreducible k-points): 17 s on 4 vCPUs (Intel Xeon).", "Together these used 36 vCPU-minutes."]}}